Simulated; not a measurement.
{"material": "amorphous Ge₂₃Sb₂₃Se₂₉Te₂₅", "nominal_atomic_percent": {"Ge": 23.0, "Sb": 23.0, "Se": 29.0, "Te": 25.0}, "how_its_cells_were_made": "A learned potential (a NEP) cooled 6 melts of about 101 atoms (starting temperature 1200 K) at 0.7 K/ps, under 0.3 GPa, and another, PET-MAD, annealed them. VASP, in r²SCAN+rVV10 without spin, then relaxed each glass's atoms and volume at 0 K. The melts were cooled under a load, which was chosen to bring six trial glasses near their measured densities. So fast a quench leaves more disorder than a real glass has, and the composition may really crystallise or unmix.", "remarks": ["Some of these results are doubtful; see the notes after them."], "cell": "Number 1 of 5. One cell's values scatter about the glass's.", "atoms_in_the_cell": {"Ge": 24, "Sb": 24, "Se": 30, "Te": 26}, "structure": {"method": "A learned potential's quench, last relaxed in r²SCAN+rVV10 by our DFT code.", "cubic_cell_side_angstrom": 14.862, "positions_angstrom": {"Ge": [[1.39, 10.94, 5.78], [12.25, 6.68, 10.39], [2.31, 5.6, 1.62], [11.99, 0.62, 5.04], [1.79, 2.17, 14.54], [9.02, 14.55, 14.64], [14.83, 5.82, 4.84], [11.48, 13.16, 2.41], [11.03, 6.6, 2.43], [12.39, 1.05, 0.03], [12.32, 9.91, 5.67], [11.7, 2.45, 12.82], [11.31, 12.39, 6.18], [0.83, 1.25, 1.79], [10.02, 7.06, 11.34], [10.54, 6.82, 13.77], [2.59, 13.53, 9.56], [9.82, 0.81, 12.59], [10.97, 9.08, 1.77], [6.59, 14.74, 0.33], [10.51, 0.22, 8.81], [7.88, 3.9, 12.79], [1.91, 2.41, 3.69], [0.17, 7.8, 8.15]], "Sb": [[7.46, 9.76, 5.28], [4.19, 10.62, 11.4], [4.02, 6.11, 9.19], [0.89, 13.47, 2.12], [7.23, 2.62, 5.09], [8.11, 6.15, 6.77], [8.26, 14.51, 7.43], [3.7, 10.64, 0.44], [4.33, 12.55, 7.62], [4.98, 2.25, 8.0], [7.25, 5.92, 1.82], [5.92, 5.23, 5.12], [0.95, 13.35, 12.95], [1.63, 7.33, 11.59], [3.04, 13.49, 4.06], [13.11, 3.29, 9.47], [5.93, 4.23, 14.7], [3.7, 8.43, 4.06], [7.77, 11.33, 1.17], [6.23, 11.32, 9.35], [11.38, 10.51, 9.6], [2.6, 2.81, 11.24], [9.56, 4.2, 2.12], [13.89, 8.7, 14.76]], "Se": [[0.26, 6.3, 2.53], [9.51, 12.26, 14.31], [9.57, 10.59, 3.02], [4.0, 4.3, 6.63], [3.6, 1.08, 4.71], [7.11, 13.47, 2.43], [7.72, 1.74, 11.81], [10.07, 13.81, 4.6], [2.24, 8.69, 9.43], [10.0, 4.08, 13.9], [5.07, 3.71, 10.19], [13.43, 13.78, 3.89], [12.4, 14.32, 7.45], [3.35, 10.18, 6.84], [13.1, 4.83, 11.63], [10.51, 0.6, 1.54], [3.51, 3.97, 2.81], [13.6, 2.31, 1.73], [10.64, 2.59, 9.14], [1.78, 10.23, 3.5], [1.5, 7.08, 6.1], [11.1, 8.86, 7.61], [14.39, 10.22, 7.09], [1.28, 13.27, 6.07], [5.66, 9.91, 3.32], [11.37, 9.37, 14.19], [5.67, 10.6, 13.56], [8.84, 7.64, 4.72], [3.77, 7.47, 1.52], [7.56, 2.81, 7.67]], "Te": [[9.73, 3.9, 4.98], [9.17, 11.81, 7.66], [1.55, 10.26, 13.46], [3.87, 13.44, 11.85], [10.61, 13.74, 11.03], [8.36, 7.78, 0.05], [13.18, 13.42, 14.52], [13.46, 8.9, 10.96], [9.18, 9.48, 11.02], [7.96, 5.63, 10.77], [4.4, 6.93, 11.97], [1.41, 4.77, 14.18], [0.17, 3.29, 5.46], [12.33, 6.69, 4.77], [3.48, 13.44, 0.64], [6.22, 8.32, 7.41], [13.38, 10.02, 2.3], [7.0, 2.28, 1.54], [0.21, 1.41, 12.55], [6.49, 14.18, 9.68], [4.1, 1.61, 13.48], [12.62, 5.97, 0.38], [0.22, 12.63, 10.27], [1.34, 5.17, 9.56], [12.35, 5.63, 8.02], [2.02, 1.21, 8.92]]}}, "density": {"method": "The volume that VASP's r²SCAN+rVV10 gave after the learned potential's quench.", "known_error": "It was about 4% under the measured density in 32 chalcogenide glasses and films.", "g_per_cm3": 5.24}, "thermal_conductivity": {"method": "Calculated by the harmonic theory of Allen and Feldman, in r²SCAN+rVV10 without spin, by our plane-wave PAW DFT code. That relaxed the cell's atoms again at its volume, to 0.003 eV/Å, and found its force constants by perturbation theory, at 300 eV and Γ. They were interpolated to 4×4×4 wavevectors, with the long-ranged forces of the Born charges. A mode's diffusivity sums its couplings to the others by the heat flux, and we gave that sum's delta function a Gaussian's standard deviation of 0.32 meV, which is four spacings of the lower half of the modes. The modes have Bose–Einstein statistics, and the structure is frozen at every temperature. Anharmonicity, the long free paths of sound waves, any electrons' heat and a film's interfaces are left out.", "known_error": "It usually reads low, and it failed its check on changes. For about 35 chalcogenide glasses and films at room temperature, it gave a median of about 0.75 of the measured value, and 0.6 to 1.15 for eight in ten. Most bulk selenides read about 0.7, as did Ge₂Sb₂Te₅, the best-measured film, while one laboratory's films and two Te-rich glasses mostly read high. It followed the changes among bulk Ge–Ga–Se glasses, but among like tellurides it did worse than assuming none. Other temperatures are unchecked, and many such glasses soften or crystallise below 600 K.", "cautions": ["Some of these results are doubtful; see the notes after them."], "at_300_k_w_per_m_k": 0.151, "along_x_y_and_z_at_300_k_w_per_m_k": [0.129, 0.173, 0.153], "by_temperature_w_per_m_k": {"100 K": 0.14, "150 K": 0.147, "200 K": 0.149, "250 K": 0.151, "300 K": 0.151, "400 K": 0.152, "500 K": 0.153, "600 K": 0.153}, "notes_on_the_results": {"cautions": ["In this cell, some interpolated modes away from Γ are imaginary, and are left out."]}}, "dielectric_response": {"method": "Perturbation theory in r²SCAN+rVV10 by our DFT code, on one shifted k-point, with the ions' part from the harmonic modes at Γ. One soft mode can dominate that part in a cell.", "known_error": "These weren't checked against measurements, and defect levels in a quenched cell's gap can inflate them. In 99 chalcogenide cells the electronic constant was a median 6% above that of a method in VASP, and the static one 9%. In this cell, the program warned that the k-points may be too few for this response.", "electronic_dielectric_constant": 13.5, "static_dielectric_constant": 28.5, "mean_born_charges_e": {"Ge": 2.02, "Sb": 2.58, "Se": -2.14, "Te": -1.77}}, "notes_on_the_results": {"remarks": ["1 of the 6 melts ended with crystallites or stacked layers, and is left out."]}, "run_times": ["r²SCAN+rVV10 relaxation, perturbation theory with a field and Allen–Feldman sums in our DFT code (104 atoms): 3,468 s on 16 vCPUs (AMD EPYC)."]}